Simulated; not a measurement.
{"formula": "SrYbI2F2", "space_group": "P4mm", "property": "refractive index and optical absorption", "method": {"name": "r²SCAN+rVV10 by independent particles, moved to HSE06's gap, without excitons, local fields, phonons or spin–orbit coupling", "program": "dft", "known_error": "We have no test on compounds of ytterbium, and in our tests on 54 other crystals with direct gaps over 1.2 eV, it missed the refractive index measured below the gap by 3% on average."}, "notes": ["The onsets share the error of HSE06's gap. In our tests on two compounds of divalent ytterbium, HSE06's gap without spin–orbit coupling was 0.3 and 0.85 eV narrower than the measured one.", "HSE06 puts ytterbium's filled 4f levels too high, so a gap that starts from them is too narrow, and far too narrow with the coupling.", "The remaining notes are on the crystal's structure and ground state.", "r²SCAN binds trivalent Yb too weakly, by about 0.6 eV for each Yb atom beyond its usual error, and divalent YbCl₂ by 0.4, in our tests against measurement.", "r²SCAN puts ytterbium's filled 4f states too high, so the real gap may be much wider than r²SCAN's.", "The ground state's two gaps alone don't show whether spin–orbit coupling has inverted the bands.", "With spin–orbit coupling a gap in r²SCAN+rVV10 is usually too narrow, unless the bands are inverted, so it needn't be nearer the real one than the gap without."], "caution": "Some of these results are doubtful; see the notes after them.", "structure": {"cell": {"a": 4.103, "c": 8.963}, "sites": [["Sr", "1a", 0, 0, 0], ["Yb", "1b", 0.5, 0.5, 0.2962], ["I", "1a", 0, 0, 0.4687], ["I", "1b", 0.5, 0.5, 0.8138], ["F", "2c", 0.5, 0, 0.1543]], "relaxed_in": "r²SCAN+rVV10", "starting_structure": "a calculated one from the Open Quantum Materials Database"}, "values": {"refractive_index_at_long_wavelengths": 1.86, "electronic_permittivity": 3.45, "refractive_index_at_589_nm": 1.9, "refractive_index_at_589_nm_by_polarisation": {"across c": 1.92, "along c": 1.85}, "birefringence_at_long_wavelengths": 0.068, "birefringence_at_589_nm": 0.075, "abbe_number": 28, "onset_of_direct_absorption_at_1_per_μm_eV": 3.59, "onset_above_band_gap_eV": 0.33, "onset_of_direct_absorption_at_10_per_μm_eV": 4.25, "direct_absorption_at_589_nm_per_μm": 0, "efficiency_of_an_ideal_solar_cell_0.5_μm_thick_by_direct_absorption_percent": 1.2}, "ground_state": {"method": "r²SCAN+rVV10", "program": "dft", "energy_above_hull_meV_per_atom": 12, "magnetic_order": "none"}, "notes_on_the_results": {"notes": ["The shift to HSE06's gap, of 2.32 eV, is probably set by d or f levels. It would then be false for the other transitions, and this spectrum far from the real one.", "Every transition is moved up by 2.32 eV, which makes the least direct gap 3.28 eV, as in HSE06. The band gap in HSE06 is 3.26 eV, and without phonons nothing is absorbed between the two.", "The transition across r²SCAN+rVV10's least direct gap, at Γ, is weak: its Kane energy 2|p|²/m is 0.01 eV, as a mean over polarisations (0.02 across c and 0.00 along c). That is summed over the 2 transitions within about 0.03 eV of the lowest. No transition at that point up to 3.0 eV higher has a mean Kane energy of 1 eV.", "Direct absorption that is under 1 per μm, but can still matter in a thick piece, begins at the least direct gap of 3.28 eV.", "Some polarisation reaches 1 per μm at 3.56 eV, and at 3.64 eV all of them do, a spread of 0.09 eV. By axis, it is first reached at 3.56 eV across c and 3.64 eV along c.", "Up to 10 eV, the mean ε₂, smoothed by 0.1 eV, has 5 peaks, of which the lowest in energy and the most prominent are 0.91 at 4.3 eV, 0.72 at 5.1 eV, 7.2 at 8.9 eV and 8.2 at 9.7 eV.", "The shift exceeds the gap that it corrects, so the strength of the absorption near the edge is uncertain. Local fields would lower the index and the absorption most for light polarised perpendicular to its layers. In our tests on four layered semiconductors, that index less the one within the layers was 0.2 to 0.6 too high, so a large birefringence may be half the real one, and a small one many times too small or of the wrong sign. If p, d or f levels of I form a band edge, spin–orbit coupling mixes them, which can brighten a weak or forbidden transition, though not one that parity forbids, and can shrink the spread between polarisations. r²SCAN+rVV10 misplaces the f levels of Yb, so the transitions from or to them are unreliable.", "Spin–orbit coupling, which is left out, narrows the least direct gap by 0.64 eV, and may move the onsets by as much. The Abbe number would be lower, with the edge so near to blue light. A solar cell's efficiency could be far from this one."]}, "run_times": {"this_property": ["HSE06 single point with band energies (6 atoms, 147 k-points, bands at 6 k-points): 82 s on 16 vCPUs (Intel Xeon).", "r²SCAN+rVV10 single point with independent-particle optics (6 atoms, 216 k-points, 80 bands, k·p interpolation between the k-points): 92 s on 4 vCPUs (Intel Xeon).", "r²SCAN+rVV10 single point with independent-particle optics (6 atoms, 216 k-points, 1 k-point for the optics, 20 empty bands): 37 s on 4 vCPUs (Intel Xeon).", "Together these used 30 vCPU-minutes."]}}